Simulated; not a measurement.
{"formula": "Tl2TiF6", "space_group": "P-3m1", "property": "relaxed structure and formation energy", "method": {"name": "r²SCAN", "program": "our DFT code", "known_error": "On oxides and halides in our tests, it missed measured formation enthalpies by 0.07 eV per atom and volumes by 1% on average. Its competing phases and elements may have used any of our builds. Put on one zero, their energies agreed within 0.13 meV per atom in nine of ten, but about one magnetic run in fifty ended in another state."}, "notes": ["A learned potential took the relaxation's first steps, and DFT finished it. No distortion of lower symmetry was looked for, except any that an order of spins or orbitals brings, so the crystal may be unstable against one.", "The values with spin–orbit coupling rest on a further run, with no atom moved. All the others leave it out. In our tests on six compounds, our DFT code and VASP differed by 0.01 eV per atom on average in the coupling's effect on the formation energy.", "The hull is built from a list of measured and predicted phases of these elements, in the same method. Most of those were relaxed by a learned potential and then loosely by DFT, which in a few left the potential's cell as it was.", "In our tests the cohesive energies of 22 transition metals missed by 0.4 eV per atom on average, and a compound carries its elements' errors in proportion.", "Without spin–orbit coupling, which lowers free atoms of Tl, Pb, Bi and Po, the cohesive energy is too high.", "The formation energy is relative to hcp Tl, ω-Ti (lower in r²SCAN than its usual form) and F₂ molecules.", "Our list of phases has no other structure of this formula, so none was compared.", "The gap of a halide in r²SCAN is typically 25 to 35% too narrow, by our tests."], "values": {"formation_energy_eV_per_atom": -2.999, "energy_above_hull_meV_per_atom": 0, "cohesive_energy_eV_per_atom": 4.57, "band_gap_eV": 4.12, "gap_is_direct": false, "least_direct_gap_eV": 4.23, "density_g_per_cm3": 6.53, "volume_Å3_per_atom": 16.13, "magnetic_order": "none", "formation_energy_with_spin_orbit_eV_per_atom": -2.954, "band_gap_with_spin_orbit_eV": 4.11, "least_direct_gap_with_spin_orbit_eV": 4.22, "dimensions_of_bonding": 3, "is_polar": false, "nearest_neighbours_Å": {"Ti–F": 1.88, "Tl–F": 2.91}, "neighbours": {"Tl": "12 F (3 at 2.91, 6 at 3.00 and 3 at 3.15 Å) [TlF₁₂ anticuboctahedron]", "Ti": "6 F at 1.88 Å [TiF₆ octahedron]", "F": "1 Ti at 1.88 Å and 4 Tl (1 at 2.91, 2 at 3.00 and 1 at 3.15 Å)"}, "shortest_distances_of_other_pairs_Å": {"Tl–Ti": 3.73, "Tl–Tl": 3.87}, "lowest_mixture_of_other_formulas": [{"formula": "Tl3TiF7", "space_group": "R3m", "share_of_atoms": 0.611, "formation_energy_eV_per_atom": -2.79, "structure_is_from": "Alexandria"}, {"formula": "TlTiF5", "space_group": "I2_12_12_1", "share_of_atoms": 0.389, "formation_energy_eV_per_atom": -3.244, "structure_is_from": "our own calculations"}], "energy_above_that_mixture_meV_per_atom": -33}, "structure": {"cell": {"a": 5.923, "c": 4.777}, "sites": [["Tl", "2d", "1/3", "2/3", 0.311], ["Ti", "1a", 0, 0, 0], ["F", "6i", 0.1515, 0.8485, 0.7797]], "relaxed_in": "r²SCAN", "before_relaxation": {"source": "a calculated one from the Materials Project", "space_group": "P-3m1", "cell": {"a": 5.919, "c": 4.764}, "sites": [["Tl", "2d", "1/3", "2/3", 0.3126], ["Ti", "1a", 0, 0, 0], ["F", "6i", 0.1522, 0.8478, 0.7789]]}}, "notes_on_the_results": {"notes": ["Through its 12 F, Tl shares faces with 8 Tl and 3 Ti, and corners with 6 Tl and 3 Ti. Through its 6 F, Ti shares faces with 6 Tl, and corners with 6 Tl.", "The relaxed crystal is itself among the listed phases, one from the Materials Project, and the Materials Project or the COD lists a sample in its space group.", "No moments survive from a start with parallel spins.", "The band gap is indirect, from L to Γ. The least direct gap lies at L."]}, "run_times": {"relaxation_and_ground_state": ["Our DFT code, r²SCAN single point, 2 runs (9 atoms): 4 s (80 k-points, spin-polarised) and 4 s (48 k-points) on 4 vCPUs (AMD EPYC).", "Our DFT code, r²SCAN relaxation, 2 runs (9 atoms): 7 s (80 k-points, 7 steps) and 7 s (384 k-points, 2 steps) on 4 vCPUs (AMD EPYC 9R45).", "Our DFT code, r²SCAN single point with band energies, 3 runs (9 atoms, 80 k-points): from 4 s (bands at 12 k-points) to 6 s (bands at 68 k-points) on 4 vCPUs (AMD EPYC 9R45), summing to 15 s.", "Our DFT code, r²SCAN+SOC single point with band energies (9 atoms, 48 k-points, bands at 9 k-points): 15 s on 4 vCPUs (Intel Xeon Platinum 8375C).", "Together these used 3.5 vCPU-minutes."]}}